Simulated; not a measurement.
{"formula": "C6O10N10F2", "space_group": "P2_1/c", "property": "band gap", "method": {"name": "HSE06, without phonons or spin–orbit coupling, but for the values that name the coupling", "program": "dft"}, "values": {"band_gap_eV": 3.91, "gap_type": "direct", "valence_top_at": "Γ", "conduction_bottom_at": "Γ", "least_direct_gap_eV": 3.91, "band_gap_with_spin_orbit_eV": 3.91}, "structure": {"cell": {"a": 7.106, "b": 7.616, "c": 14.173, "beta": 118.44}, "sites": [["C", "4e", 0.1989, 0.138, 0.0081], ["C", "4e", 0.2331, 0.2422, 0.6908], ["C", "4e", 0.2761, 0.2463, 0.5982], ["O", "4e", 0.0645, 0.7098, 0.7813], ["O", "4e", 0.0718, 0.5762, 0.9191], ["O", "4e", 0.3355, 0.5391, 0.269], ["O", "4e", 0.4335, 0.1915, 0.5064], ["O", "4e", 0.4395, 0.6761, 0.6585], ["N", "4e", 0.0072, 0.1691, 0.6599], ["N", "4e", 0.049, 0.0045, 0.973], ["N", "4e", 0.3003, 0.1746, 0.9537], ["N", "4e", 0.3932, 0.1119, 0.7766], ["N", "4e", 0.4189, 0.1431, 0.5955], ["F", "4e", 0.2566, 0.1048, 0.2386]], "relaxed_in": "r²SCAN+rVV10", "starting_structure": "a measured one from the Crystallography Open Database"}, "ground_state": {"method": "r²SCAN+rVV10", "program": "dft", "energy_above_hull_meV_per_atom": 909, "band_gap_eV": 2.54, "magnetic_order": "none"}, "notes_on_the_results": {"notes": ["Spin–orbit coupling doesn't change the gap in r²SCAN on this structure, and so is taken not to change HSE06's."]}, "run_times": {"this_property": ["HSE06 single point (56 atoms, 18 k-points): 3.2 min on 32 vCPUs (Intel Xeon).", "r²SCAN single point, 2 runs (56 atoms): 11 s (18 k-points) and 28 s (75 k-points) on 16 vCPUs (Intel Xeon).", "r²SCAN single point with band energies, 2 runs (56 atoms, 18 k-points): 29 s (bands at 5 k-points) and 74 s (bands at 66 k-points) on 16 vCPUs.", "r²SCAN+SOC single point with band energies (56 atoms, 18 k-points, with a search for the band edges): 83 min on 16 vCPUs (Intel Xeon).", "Together these used 24 vCPU-hours.", "Of these, the runs added for a study of the band edges with spin–orbit coupling used 23 vCPU-hours."]}}